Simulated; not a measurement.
{"formula": "DyAcPdTe3", "space_group": "P2_1/m", "property": "band gap", "method": {"name": "HSE06, without phonons or spin–orbit coupling", "program": "our DFT code", "known_error": "We have no test on a narrow gap among heavy atoms with 4f electrons in the core, and in our tests on 56 compounds of Tl, Pb or Bi, HSE06 without spin–orbit coupling missed the measured gap by 0.5 eV on average, and was usually too wide."}, "notes": ["Spin–orbit coupling, which is left out, may narrow or close this gap.", "In our tests on 257 tellurides, it took 0.2 eV off the gap in the median, and up to 0.6.", "HSE06's band edges were sought on its k-mesh, at points where the ground state's bands lie at or near their edges, and where its own levels pointed to a narrower gap. So a place that symmetry doesn't fix is usually taken from those bands, and is only rough.", "Real 4f levels can lie within the gap, and absorb light below it.", "Coordinates of k are in the reciprocal axes of the conventional cell.", "The remaining notes are on the crystal's structure and ground state.", "Dy is calculated as trivalent, with its 4f electrons held in the core, so their moment and levels are left out. Its PAW file is pslibrary's, regenerated with an added f projector that was set by agreement with VASP.", "The ground state's values with spin–orbit coupling are our DFT code's without it, plus the changes that VASP finds in r²SCAN, since our DFT code can't add it with our PAW files that hold 4f electrons in the core."], "caution": "The crystal's structure or ground state is in some doubt; see the notes after the results.", "structure": {"cell": {"a": 8.196, "b": 4.361, "c": 10.405, "beta": 104.11}, "sites": [["Dy", "2e", 0.1924, 0.25, 0.1712], ["Pd", "2e", 0.5798, 0.25, 0.5976], ["Ac", "2e", 0.723, 0.25, 0.3011], ["Te", "2e", 0.0796, 0.25, 0.8596], ["Te", "2e", 0.2266, 0.25, 0.4585], ["Te", "2e", 0.5641, 0.25, 0.8559]], "relaxed_in": "r²SCAN+rVV10", "starting_structure": "a calculated one from the Alexandria database"}, "values": {"band_gap_eV": 0.18, "gap_type": "indirect", "valence_top_at": "Γ", "conduction_bottom_at": "zone-boundary point k = (0, 0, 0.5)", "least_direct_gap_eV": 0.35, "least_direct_gap_at": "near k = (0.02, 0, 0.3)", "band_gap_with_spin_orbit_eV": null}, "ground_state": {"method": "r²SCAN+rVV10", "program": "our DFT code", "energy_above_hull_meV_per_atom": 13, "band_gap_eV": 0.0, "band_gap_with_spin_orbit_eV": 0.0, "magnetic_order_without_4f_moments": "none"}, "notes_on_the_results": {"notes": ["The gap with spin–orbit coupling isn't calculated, since our PAW files with 4f electrons in the core are only scalar-relativistic. The change that VASP finds in the ground state's gap can't stand in for it, since that gap is closed or may be inverted.", "The remaining notes are on the crystal's structure and ground state.", "The ground state's bands, in r²SCAN+rVV10, touch or overlap only slightly, and that functional can close a real gap."]}, "run_times": {"this_property": ["Our DFT code, HSE06 single point with band energies, 4 runs (12 atoms, 36 k-points): from 4.0 min (bands at 2 k-points) to 12 min (bands at 11 k-points) on 32 vCPUs (Intel Xeon), summing to 34 min.", "Our DFT code, HSE06 single point (12 atoms, 36 k-points): 4.7 min on 16 vCPUs (Intel Xeon).", "Together these used 20 vCPU-hours."]}}